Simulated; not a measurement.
{"formula": "SrAgAs", "space_group": "P6_3/mmc", "property": "surface energy and band edges", "of": {"face": "(0 0 0 1)", "termination": "half a plane of Sr, with AgAs at 2.10 Å beneath it as cut"}, "method": {"name": "r²SCAN on a slab, with HSE06 for the band edges that are marked so", "program": "dft", "known_error": "In our tests on ten faces, ionisation energies were on average 0.4 eV off in HSE06 and 0.8 in r²SCAN, and up to 1.1 and 1.7 too low (MgO), and seven faces' affinities 0.3 and 0.4 eV off on average, and up to 0.9 and 1.2; the surface energy is untested."}, "notes": ["Those differ slightly, which adds to the error of any difference between the runs, and can by itself fail a check.", "The band edges given are the crystal's own.", "The surface stress is rough: in our test on one face of a metal, it went from 0.8 to 1.9 N/m with the mesh and the thickness.", "The cut leaves half of one plane on each side, and a face that ends in a whole plane can have very different values.", "The cut breaks 16.8 Sr–Ag (3.35 Å) and 16.8 Sr–As (3.35 Å) bonds per nm², for the two new faces together.", "The Sr–Ag pairs were taken for bonds by their distances alone. Here those atoms are at most weakly bonded to each other, so those pairs are better read as contacts.", "The slab is bare and stoichiometric. A learned potential (PET-OMat) chose its cut and starting positions, from which r²SCAN relaxed it, with its middle held. A reconstruction may have been missed."], "caution": "Some of these results are doubtful; see the notes after them.", "values": {"surface_energy_J_per_m2": 0.91, "ionisation_energy_eV": 1.28, "electron_affinity_eV": 1.18, "ionisation_energy_hse06_eV": 1.27, "electron_affinity_hse06_eV": 0.91, "work_function_eV": 1.46, "gap_at_face_eV": 0.0, "tensile_surface_stress_averaged_over_directions_N_per_m": -0.1, "outer_atoms_move_out_from_slab_middle_A": {"Sr": -0.41}}, "structure": {"cell": {"a": 4.537, "c": 8.379}, "sites": [["Sr", "2a", 0, 0, 0], ["Ag", "2c", "1/3", "2/3", 0.25], ["As", "2d", "1/3", "2/3", 0.75]], "relaxed_in": "r²SCAN", "starting_structure": "a measured one from the Crystallography Open Database", "slab": {"atoms": 36, "thickness_A": 25.1, "surface_cell": {"a": 4.54, "b": 7.86, "gamma": 90.0}}}, "ground_state": {"method": "r²SCAN", "program": "dft", "energy_above_hull_meV_per_atom": 0, "magnetic_order": "none"}, "notes_on_the_results": {"notes": ["The ionisation energy lies outside the usual range, so it may be wrong.", "The face has states of its own at the Fermi level. Moments or a larger reconstruction could open a gap and lower the energy.", "In the slab's middle the Fermi level lies 0.2 eV under the crystal's gap. In a thick crystal, charge would pass between the face and the inside and bend the bands, so the ionisation energy and the affinity may be too low by about as much.", "HSE06 was run on a mesh that is coarse for a slab with no gap, so its band edges are less sure.", "The remaining notes are on the crystal's structure and ground state.", "Learned potentials relaxed some other structures of this formula and put them higher, and DFT didn't calculate them, so one may still be lower.", "In r²SCAN, a gap as narrow as this crystal's is often half the real one, or less."]}, "run_times": {"this_property": ["The learned potential PET-OMat, first guess at the structure, which DFT may not use (6 atoms): 8 s on 4 vCPUs (AMD EPYC).", "The learned potential PET-OMat, screening and relaxations of candidate slabs, 3 runs (at most 128 atoms): from 27 s (1 face) to 3.6 min (13 faces) on 16 vCPUs (AMD EPYC), summing to 5.1 min.", "r²SCAN relaxation in a fixed cell, 8 runs (cell with vacuum): from 15 s (24 atoms, 15 k-points, 5 steps) to 91 s (72 atoms, 9 k-points, 4 steps) on 16 vCPUs (AMD EPYC), summing to 6.0 min.", "r²SCAN single point, 6 runs: from 23 s (30 atoms, 21 k-points, cell with vacuum) to 1.7 min (72 atoms, 12 k-points, cell with vacuum) on 16 vCPUs (AMD EPYC), summing to 5.0 min.", "r²SCAN single point, 4 runs: from 22 s (6 atoms, 252 k-points) to 79 s (6 atoms, 1,380 k-points) on 4 vCPUs (AMD EPYC), summing to 3.0 min.", "r²SCAN single point with band energies, 2 runs (cell with vacuum): 1.7 min (42 atoms, 60 k-points, bands at 18 k-points) and 3.4 min (72 atoms, 12 k-points, bands at 14 k-points) on 16 vCPUs (AMD EPYC).", "r²SCAN single point with band energies, 2 runs (6 atoms, bands at 1 k-point): 6 s (144 k-points) and 7 s (196 k-points) on 4 vCPUs (AMD EPYC).", "HSE06 single point (6 atoms, 144 k-points): 15 s on 16 vCPUs (AMD EPYC).", "HSE06 single point with band energies, 2 runs (6 atoms, 144 k-points, bands at 3 k-points): 21 to 28 s each on 16 vCPUs (AMD EPYC).", "HSE06 single point, 2 runs (cell with vacuum): 8.2 min (24 atoms, 15 k-points) and 43 min (30 atoms, 10 k-points) on 16 vCPUs (AMD EPYC).", "HSE06 single point (48 atoms, 4 k-points, cell with vacuum): 2.1 h on 32 vCPUs (AMD EPYC).", "r²SCAN single point, 2 runs (84 k-points, cell with vacuum): 66 s (24 atoms) and 2.3 min (36 atoms) on 16 vCPUs (AMD EPYC).", "r²SCAN single point (24 atoms, 15 k-points, cell with vacuum): 49 s on 4 vCPUs (AMD EPYC).", "r²SCAN single point with band energies (36 atoms, 84 k-points, bands at 22 k-points, cell with vacuum): 2.9 min on 16 vCPUs (AMD EPYC).", "Together these used 88 vCPU-hours.", "These runs were for 3 cuts of its faces together."]}}